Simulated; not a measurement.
{"title": "Selective deposition: MoO₂(acac)₂ [bis(acetylacetonato)dioxomolybdenum] on a layer of the inhibitor Hacac [acetylacetone (enol)] on bare W(110)", "layer": {"each_molecule_binds_by": "Hacac → C₅H₇O₂* + ½ H₂", "molecules_in_the_full_cell": 4, "molecules_per_nm2": 2.7, "note": "The layer is taken as given here, whether or not it would form and last at a process's temperature."}, "notation": "A star marks what is bound to the surface, and an inhibitor's group is written as its formula in square brackets.", "series": [{"series": "Selective deposition: MoO₂(acac)₂ [bis(acetylacetonato)dioxomolybdenum] on a layer of Hacac [acetylacetone (enol)] on each surface", "what_changes": "the surface"}, {"series": "Selective deposition: each precursor on a layer of Hacac [acetylacetone (enol)] on bare W(110)", "what_changes": "the precursor"}, {"series": "Selective deposition: MoO₂(acac)₂ [bis(acetylacetonato)dioxomolybdenum] on a layer of each inhibitor on bare W(110)", "what_changes": "the inhibitor"}], "method": {"slab": "The slab was cut from the bulk crystal, with 4 atomic layers. The lowest 2 are held at the bulk's places. Its pattern was then repeated in a wider cell. Learned potentials proposed the layer's packing. For this record DFT relaxed all but the 42 held atoms of the slab's 140 (W₈₄C₂₀H₂₈O₈), in a periodic cell of 12.94 by 12.94 Å at 118° (1.48 nm²) that is 30 Å high. Those atoms and that height are the full layer's.", "dft": "Plane-wave PAW DFT, with a cutoff of 540 eV (around which the plane waves fade out), a 2×2 mesh of k-points shifted from Γ by 0.5 and 0.5 of a step, Gaussian smearing of 0.2 eV and a dipole correction. Each gas is one molecule in a box, at the same cutoff. Structures were converged on r²SCAN+rVV10's own forces, to 0.05 eV/Å, or at worst 0.1, unless a doubt says otherwise, by our optimiser, in which a learned potential only chooses the next point. Each energy is then a single point with a search for lower electronic states, magnetic ones included. The values in optB88-vdW and rev-vdW-DF2 are such single points on r²SCAN+rVV10's structures, and not those methods' own minima or saddles.", "search": "The structures were proposed by the potential PET-MAD (PET-MAD-S 1.6, learned from r²SCAN without spin), with D3(BJ) added. For binding, the whole precursor was dropped on the layer from up to 32 starts, and the lowest were briefly annealed with the layer. A reaction's own start counts as bound too, unless the potential's way in to it has a hump that would hinder it. A lower start behind such a hump is noted, or listed as a reaction if it binds by over 1.8 eV. Each search's energies count from the lowest, in DFT, of a few forms of the layer alone, among them any lower one that it had itself made. These reactions were searched, unless a note says otherwise: the sort that is fastest on the clean face and up to two others, at the roomiest places that the layer leaves, and the likeliest of a few sorts of attack on the inhibitor. For each, the precursor was lowered into the layer from up to 32 starts, held with its bonds half made, and annealed. The lowest structures were climbed to saddles, or scanned along those bonds. Where the top was low, the precursor was also drawn back out by stages, to look for a higher point on its way in. DFT then converged the best path's top and its products, but didn't follow the path between them. A saddle has a negative curvature in DFT along the reacting bonds, and may have soft unstable motions besides. Where none was reached, the top is a structure that springs held, without the springs' energy, which can lie above or below the true saddle. Where the way in has a top too, the values are for the one whose free energy at 500 K is estimated to be higher, and each rate takes whichever is higher by its own method and temperature. A second learned potential also annealed some of the best structures, and its structure is used where DFT found that clearly lower. A lower pose or path, or another reaction altogether, may exist.", "warnings": "The optimiser's points go through the program's interface for dynamics, which can warn of a trajectory's energy whenever the search jumps to an unrelated structure. A real change of electronic state at a given structure shows against its single point, and is then listed as a doubt.", "states": "All of these are r²SCAN+rVV10's, unless a key names another method. An atom's number is its place in the cell, and a bonded neighbour is any atom within about 1.3 times the sum of the covalent radii, which at a saddle can be a mere contact. Energies count from the surface before the step, with any arriving gas far away. Atoms' moments are Hirshfeld's. The dipole is the whole cell's, and is positive where its positive end is on top. The room above a site is the mean distance to the inhibitors' nearest heavy atom from points 1.5, 3 and 4.5 Å above it, each counted up to 6 Å. Positions are those of the precursor and the atoms that hold it, with the vacuum along +z.", "rates": "Rates are by transition-state theory, from each named method's energies on r²SCAN+rVV10's structures, with a value for each temperature. The spread is the range of the methods' logarithms. rev-vdW-DF2 and optB88-vdW are close kin, so their agreement shows little. Gases are ideal, with their translation, rigid rotation, symmetry number and spin. Estimated vibrations come from a rule of ours, which turns a gas's rigid motions into soft vibrations and is fitted to calculated ones, so their prefactors are only typical ones. On 919 calculated states, most of them outside that fit, it misses the free energy's thermal part by 12% on average (about 13-fold in a rate at 280 °C), and by far more with bulky ligands, so it's shifted to match a like calculated state where there is one. For a bulky precursor that is bonded or reacting on an insulator's layer, that shift instead comes from fits of ours to how tightly its structure is held, made on about 4,000 calculated states. With each face left out in turn, they miss those states' thermal part by 5% on average (about threefold in a rate at 250 °C). They're less sure in the most crowded states, and at a top that is no saddle. On a conductor's layer the same fits are used, and are less sure, since they were made on insulators. They're corrected there by half of their mean miss on the clean face, for that precursor or else for others. Every site is taken to cover 0.2 nm², to match the calculated one, to ignore its neighbours and to trap each molecule that strikes it while it's empty. Desorption follows from that by detailed balance. “At once” marks a constant over kT/h, about 10¹³ s⁻¹, where this theory fails and no spread is given. A reaction's rate is how fast an unreacted site is converted for good, if that were its only reaction. A product can fall back until its by-product leaves, or until a further step uses it up, which is assumed to take a second. Only the time that a site spends unreacted is counted, so a rate can exceed that step's. An H atom that splits off an arriving molecule on a metal is assumed not to return. The rate includes the wait for a molecule, so it can't exceed the collisions, and methods that all reach that limit may still differ on the barrier. Tunnelling, other conformers and a weakly bound molecule's free gliding are left out, so the spread isn't the whole error. These are single steps on an ideal face, and not rates of growth. An unbonded top on the way in has a loose molecule's estimate, plus 0.14 eV at 500 K, which is the mean excess of six such tops' own vibrations on oxides."}, "known_errors": ["This method's transition states missed our check against measurements: r²SCAN+rVV10 put 18 of 19, mostly of small molecules on silicon and metals, lower against the gas than experiments do, and was off by 0.38 eV on average (76% of their mean size, or 3.7 decades in a rate at 250 °C), and rev-vdW-DF2 by 0.30 eV (59%). A second check judged r²SCAN+rVV10's mean errors by pass marks that we fixed beforehand. Its measurements are mostly of small molecules, and its desorptions mostly of weakly bound ones, near 200 K. The 55 free-energy barriers to desorption from metals were 22% off, mostly too high, which passes, but is no better than guessing one value for all (rev-vdW-DF2 was 30% off, mostly too low, and misses). Without Au and Ag r²SCAN+rVV10's error is 32%, which would miss. The 31 on bare oxides and graphite were 18% off, which passes (rev-vdW-DF2 was 29% off, and misses). The 20 prefactors of desorption were 1.5 decades off, mostly too high, which only just passes, but is no better than guessing one value for all. The 16 free-energy barriers to a first reaction on metals were 26% off, mostly too low, which misses (rev-vdW-DF2 was 26% off, mostly too low, and misses). The 14 free-energy barriers to a layer's decomposition on metals were 51% off, mostly too high, which misses, and is no better than guessing one value for all (rev-vdW-DF2 was 50% off, and misses). The worst was four times too high, in a perfect layer that left its fragments no free site, and 3 more layers gave no value. The 10 chances that a precursor reacts at a collision were 4.2 decades off, too high in 8, which misses, and is no better than guessing one value for all (rev-vdW-DF2 was 4.0 decades off, too high in 8, and misses). About half of those references are our estimates from the dose that saturates a face, whereas the calculation is for its best site. The 12 chances that H₂ or CH₄ reacts at a collision with a metal were 1.6 decades off, too high in 12, which passes (rev-vdW-DF2 was 1.0 decades off, too high in 10, and passes). The 43 full layers' densities were 27% off, which misses. On metals the outcome was right for 42 of 43 molecules that react on heating, and 18 of 27 that leave whole, which misses. Another 5 of its slowest cases hadn't ended. No rate was checked for a precursor of Mo, Ru or Hf, on a native oxide, or for any precursor on a layer.", "The layer is one packing in a small periodic cell, on an ideal slab, and a missing molecule repeats in every cell. A real layer has a range of gaps, and boundaries and dirt, and can spread aside to make room. A co-reactant can also change it, as by hydrolysing a silane's remaining ligands. So these numbers don't say whether a real film grows. No barrier in a layer has been checked against a measurement.", "Forty cases on layers were searched again, from another seed and with twice the effort. In r²SCAN+rVV10, 76 bound states moved by 0.06 eV on average (5% of the binding), and three were lower by 0.2 to 0.9 eV. 126 reactions' tops moved by 0.15 eV (13% of their mean distance from the gas's level): 12 were lower by 0.2 to 1.3 eV, and 14 higher by 0.2 to 1.0. So the fastest rate at 250 °C moved over a hundredfold on 17 of 75 faces. Both searches share their potentials and their rules for sites, and can miss the same path.", "Outside the rates, energies are electronic ones, extrapolated to no smearing, with no zero-point, thermal or entropy terms and no spin–orbit coupling. They hold for this slab and coverage, and the slab's size wasn't varied for this case.", "These are calculated steps on ideal slabs, and no forecast of whether or where a film grows, even where the methods agree. A rule that we built on such steps called 22 of 50 published cases of selective deposition rightly (44%), where always saying “no selectivity” gets 25."], "on_the_full_layer": {"the_layer_alone": {"room_above_the_roomiest_site_Å": 2.2, "work_function_eV": 3.41, "dipole_e_Å": 1.35}, "binding": {"value": {"quantity": "adsorption energy of the whole precursor, which is negative where it binds", "eV": {"r²SCAN+rVV10": -0.92, "optB88-vdW": -1.07, "rev-vdW-DF2": -0.75}, "agreement": "The slab's 3 methods with dispersion agree on the sign, and span 0.32 eV, or 35% of r²SCAN+rVV10's value."}, "held_by": "no bond or hydrogen bond, going by distances", "shortest_distances_Å": {"its O to an inhibitor's H": 2.31}, "height_of_its_Mo_above_the_undisturbed_layer's_highest_heavy_atom_Å": 2.7, "bader_charge_of_the_bound_molecule_e": -0.06}, "reactions": [{"sort": "scission of one of its C–H bonds", "equation": "MoO₂(acac)₂ → C₁₀H₁₃MoO₆* + H*, by C–H scission", "outcome": "DFT converged a saddle, which in the learned potential leads from the whole precursor to the products. On the way in between the inhibitors, the potential found no hump that lay above both its own top of the reaction and a level 1.1 eV under the gas.", "values": [{"quantity": "energy of the saddle, from the layer and the gas apart", "eV": {"r²SCAN+rVV10": 0.53, "optB88-vdW": 0.52, "rev-vdW-DF2": 0.75}, "agreement": "The slab's 3 methods with dispersion agree on the sign, and span 0.23 eV, or 43% of r²SCAN+rVV10's value."}, {"quantity": "barrier, from the bound precursor to the saddle", "eV": {"r²SCAN+rVV10": 1.45, "optB88-vdW": 1.59, "rev-vdW-DF2": 1.5}, "agreement": "The slab's 3 methods with dispersion span 0.14 eV, or 10% of r²SCAN+rVV10's value."}, {"quantity": "that top less the same reaction's on the clean face, each from its own reactants apart, in its own cell and at its own best site, which needn't be the same one", "eV": {"r²SCAN+rVV10": 6.84, "optB88-vdW": 5.7, "rev-vdW-DF2": 6.17}, "agreement": "The slab's 3 methods with dispersion agree on the sign, and span 1.14 eV, or 17% of r²SCAN+rVV10's value."}, {"quantity": "reaction energy with all the products on the surface, from the layer and the gas apart", "eV": {"r²SCAN+rVV10": 0.12, "optB88-vdW": 0.19, "rev-vdW-DF2": 0.42}, "agreement": "The slab's 3 methods with dispersion agree on the sign, and span 0.30 eV, or 250% of r²SCAN+rVV10's value."}], "states": [{"state": "the reaction's top", "energy_eV": 0.53, "lengths_Å": {"C144–H151": 1.62, "H151–W75": 1.87, "C144–W75": 2.52}, "height_of_its_Mo_above_the_undisturbed_layer's_highest_heavy_atom_Å": 2.7, "bonded_neighbours_Å": {"W75": "H151 1.87, C144 2.52, 10 W at 2.69 to 3.16", "C144": "H153 1.08, H152 1.10, C145 1.44, W75 2.52", "H151": "W75 1.87"}, "bader_charges_e": {"W75": 0.28, "C144": -0.22, "H151": -0.21}, "work_function_eV": 4.04, "dipole_e_Å": 0.83}, {"state": "the products on the surface", "energy_eV": 0.12, "lengths_Å": {"C144–H151": 2.49, "H151–W75": 1.98, "C144–W75": 2.28}, "height_of_its_Mo_above_the_undisturbed_layer's_highest_heavy_atom_Å": 2.6, "bonded_neighbours_Å": {"W75": "H151 1.98, C144 2.28, 10 W at 2.71 to 3.27", "C144": "H153 1.08, H152 1.11, C145 1.44, W75 2.28", "H151": "W70 1.85, W75 1.98, W79 2.01"}, "bader_charges_e": {"W75": 0.42, "C144": -0.32, "H151": -0.43}, "work_function_eV": 4.04, "dipole_e_Å": 0.83}]}, {"sort": "scission of its Mo–O bond", "equation": "MoO₂(acac)₂ → MoO(acac)₂* + O*"}], "not_searched": ["No attack on the inhibitor was searched, since none of the usual sorts suits it and this precursor.", "The clean face's reaction MoO₂(acac)₂ → MoO₂(acac)* + acac* wasn't searched here."], "rates": {"celsius": [150, 250, 350], "gas_pressure_Pa": 10, "log10_collisions_with_a_site_per_second": [4.2, 4.1, 4.1], "the_whole_molecule": {"vibrations": "estimated", "entropy_of_adsorption_J_per_mol_K_at_250_C_and_1_bar": -204, "desorption": {"log10_prefactor_per_second_at_250_C": 18.6, "arrhenius_activation_energy_eV_at_250_C": {"r²SCAN+rVV10": 0.81, "rev-vdW-DF2": 0.63, "optB88-vdW": 0.95}, "log10_rate_constant_per_second": {"r²SCAN+rVV10": [8.9, 10.8, 12.0], "rev-vdW-DF2": [11.0, 12.4, "at once"], "optB88-vdW": [7.2, 9.4, 10.8], "spread": [3.8, 3.0, null]}}, "log10_share_of_sites_taken_if_it_did_not_react": {"r²SCAN+rVV10": [-4.8, -6.7, -8.0], "rev-vdW-DF2": [-6.8, -8.3, -9.3], "optB88-vdW": [-3.0, -5.3, -6.8], "spread": [3.8, 3.0, 2.5]}}, "reactions": [{"equation": "MoO₂(acac)₂ → C₁₀H₁₃MoO₆* + H*, by C–H scission", "note": "By r²SCAN+rVV10 at 150 °C its H could return within a second, so its rate holds only if that H is carried off.", "vibrations": "estimated", "over_its_transition_state_from_the_bound_molecule": {"log10_prefactor_per_second_at_250_C": 9.7, "log10_rate_constant_per_second": {"r²SCAN+rVV10": [-5.2, -2.3, -0.4], "rev-vdW-DF2": [-5.8, -2.8, -0.8], "optB88-vdW": [-6.8, -3.7, -1.5], "spread": [1.6, 1.4, 1.1]}}, "log10_rate_per_site_per_second_if_it_were_the_only_reaction": {"r²SCAN+rVV10": [-10.0, -9.0, -8.4], "rev-vdW-DF2": [-12.6, -11.2, -10.2], "optB88-vdW": [-9.9, -9.0, -8.3], "spread": [2.7, 2.2, 1.9]}}, {"equation": "MoO₂(acac)₂ → MoO(acac)₂* + O*"}]}}, "on_the_layer_with_one_molecule_missing": {"the_layer_alone": {"room_above_the_roomiest_site_Å": 3.9, "work_function_eV": 3.65, "dipole_e_Å": 1.14}, "binding": {"value": {"quantity": "adsorption energy of the whole precursor, which is negative where it binds", "eV": {"r²SCAN+rVV10": -4.82, "optB88-vdW": -4.25, "rev-vdW-DF2": -4.11}, "agreement": "The slab's 3 methods with dispersion agree on the sign, and span 0.71 eV, or 15% of r²SCAN+rVV10's value."}, "held_by": "bonding of its O to the face's W and bonding of its Mo to the face's W", "shortest_distances_Å": {"its O to the face's W": 2.03}, "height_of_its_Mo_above_the_undisturbed_layer's_highest_heavy_atom_Å": -0.8, "bader_charge_of_the_bound_molecule_e": -2.07}, "reactions": [{"sort": "scission of one of its C–H bonds", "equation": "MoO₂(acac)₂ → C₁₀H₁₃MoO₆* + H*, by C–H scission", "outcome": "DFT converged a saddle, which in the learned potential leads from the whole precursor to the products. On the way in between the inhibitors, the potential found no hump that lay above both its own top of the reaction and a level 1.1 eV under the gas.", "values": [{"quantity": "energy of the saddle, from the layer and the gas apart", "eV": {"r²SCAN+rVV10": -4.38, "optB88-vdW": -3.77, "rev-vdW-DF2": -3.61}, "agreement": "The slab's 3 methods with dispersion agree on the sign, and span 0.77 eV, or 18% of r²SCAN+rVV10's value."}, {"quantity": "barrier, from the bound precursor to the saddle", "eV": {"r²SCAN+rVV10": 0.44, "optB88-vdW": 0.49, "rev-vdW-DF2": 0.5}, "agreement": "The slab's 3 methods with dispersion span 0.06 eV, or 14% of r²SCAN+rVV10's value."}, {"quantity": "that top less the same reaction's on the clean face, each from its own reactants apart, in its own cell and at its own best site, which needn't be the same one", "eV": {"r²SCAN+rVV10": 1.93, "optB88-vdW": 1.41, "rev-vdW-DF2": 1.81}, "agreement": "The slab's 3 methods with dispersion agree on the sign, and span 0.52 eV, or 27% of r²SCAN+rVV10's value."}, {"quantity": "reaction energy with all the products on the surface, from the layer and the gas apart", "eV": {"r²SCAN+rVV10": -5.0, "optB88-vdW": -4.32, "rev-vdW-DF2": -4.15}, "agreement": "The slab's 3 methods with dispersion agree on the sign, and span 0.85 eV, or 17% of r²SCAN+rVV10's value."}], "states": [{"state": "the reaction's top", "energy_eV": -4.38, "lengths_Å": {"C135–H141": 1.49, "H141–W64": 1.87, "C135–W64": 2.57}, "height_of_its_Mo_above_the_undisturbed_layer's_highest_heavy_atom_Å": -0.7, "bonded_neighbours_Å": {"W64": "H141 1.87, C135 2.57, 10 W at 2.70 to 3.21", "C135": "H143 1.08, H142 1.11, C134 1.41, W64 2.57", "H141": "W64 1.87, W81 2.15"}, "bader_charges_e": {"W64": 0.24, "C135": -0.15, "H141": -0.17}, "moments_muB": {"cell": 1.27, "W64": -0.01, "C135": 0.0, "H141": 0.0}, "work_function_eV": 2.97, "dipole_e_Å": 1.7}, {"state": "the products on the surface", "energy_eV": -5.0, "lengths_Å": {"C135–H141": 2.32, "H141–W64": 1.88, "C135–W64": 2.36}, "height_of_its_Mo_above_the_undisturbed_layer's_highest_heavy_atom_Å": -0.7, "bonded_neighbours_Å": {"W64": "H141 1.88, C135 2.36, 10 W at 2.70 to 3.20", "C135": "H143 1.08, H142 1.11, C134 1.40, W64 2.36", "H141": "W64 1.88, W84 1.93, W81 2.04"}, "bader_charges_e": {"W64": 0.43, "C135": -0.22, "H141": -0.44}, "moments_muB": {"cell": 1.42, "W64": 0.0, "C135": 0.0, "H141": 0.0}, "work_function_eV": 3.01, "dipole_e_Å": 1.67}], "positions_Å": {"the reaction's top": "W64 2.34 3.75 12.68; W65 2.09 6.47 12.73; W69 4.83 4.81 12.59; W70 4.65 7.68 12.73; W71 1.90 9.24 12.72; W74 7.26 6.03 12.71; W75 4.44 10.40 12.58; W81 -0.17 2.78 12.73; Mo127 3.97 7.37 15.19; O128 5.50 6.18 13.97; O129 3.61 9.13 13.95; C130 1.00 7.63 18.33; C131 1.66 7.09 17.10; O132 2.43 7.93 16.48; C133 1.45 5.76 16.75; C134 1.99 5.18 15.60; C135 2.16 3.83 15.24; O136 2.51 6.03 14.70; H137 0.57 6.84 18.94; H138 0.20 8.32 18.05; H139 1.73 8.20 18.92; H140 0.91 5.12 17.44; H141 1.37 3.17 14.17; H142 3.20 3.67 14.87; H143 1.87 3.10 15.98; C144 4.79 4.88 18.63; C145 4.77 6.12 17.79; O146 4.45 5.93 16.56; C147 5.12 7.35 18.34; C148 5.24 8.55 17.63; C149 5.70 9.79 18.33; O150 5.02 8.68 16.37; H151 5.60 4.23 18.31; H152 4.91 5.11 19.69; H153 3.85 4.33 18.47; H154 5.36 7.38 19.39; H155 5.79 9.63 19.41; H156 6.67 10.09 17.93; H157 5.00 10.60 18.14"}}], "not_searched": ["No further reaction was searched, since in the learned potential the precursor reacts freely with the face itself."], "note_on_the_rates": "The bound precursor hardly leaves at these temperatures, so its metal is taken up however slowly it then reacts.", "rates": {"celsius": [150, 250, 350], "gas_pressure_Pa": 10, "log10_collisions_with_a_site_per_second": [4.2, 4.1, 4.1], "the_whole_molecule": {"vibrations": "estimated", "entropy_of_adsorption_J_per_mol_K_at_250_C_and_1_bar": -277, "desorption": {"log10_prefactor_per_second_at_250_C": 22.4, "arrhenius_activation_energy_eV_at_250_C": {"r²SCAN+rVV10": 4.79, "rev-vdW-DF2": 4.07, "optB88-vdW": 4.21}, "log10_rate_constant_per_second": {"r²SCAN+rVV10": [-34.7, -23.8, -16.4], "rev-vdW-DF2": [-26.1, -16.9, -10.6], "optB88-vdW": [-27.9, -18.3, -11.8], "spread": [8.6, 6.9, 5.8]}}, "log10_share_of_sites_taken_if_it_did_not_react": {"r²SCAN+rVV10": [0.0, 0.0, 0.0], "rev-vdW-DF2": [0.0, 0.0, 0.0], "optB88-vdW": [0.0, 0.0, 0.0], "spread": [0.0, 0.0, 0.0]}}, "reactions": [{"equation": "MoO₂(acac)₂ → C₁₀H₁₃MoO₆* + H*, by C–H scission", "note": "By r²SCAN+rVV10 at 150 °C its H could return within a second, so its rate holds only if that H is carried off.", "vibrations": "estimated", "over_its_transition_state_from_the_bound_molecule": {"log10_prefactor_per_second_at_250_C": 12.4, "arrhenius_activation_energy_eV_at_250_C": {"r²SCAN+rVV10": 0.33, "rev-vdW-DF2": 0.38, "optB88-vdW": 0.37}, "log10_rate_constant_per_second": {"r²SCAN+rVV10": [8.6, 9.3, 9.8], "rev-vdW-DF2": [7.9, 8.8, 9.4], "optB88-vdW": [8.1, 8.9, 9.5], "spread": [0.7, 0.5, 0.4]}}, "log10_reverse_rate_constant_per_second": {"r²SCAN+rVV10": [5.5, 6.8, 7.7], "rev-vdW-DF2": [6.5, 7.6, 8.4], "optB88-vdW": [6.3, 7.5, 8.3], "spread": [1.0, 0.8, 0.7]}, "log10_chance_that_a_colliding_molecule_reacts_before_it_leaves": {"r²SCAN+rVV10": [0.0, 0.0, 0.0], "rev-vdW-DF2": [0.0, 0.0, 0.0], "optB88-vdW": [0.0, 0.0, 0.0], "spread": [0.0, 0.0, 0.0]}, "log10_rate_per_site_per_second": {"r²SCAN+rVV10": [4.2, 4.1, 4.1], "rev-vdW-DF2": [4.2, 4.1, 4.1], "optB88-vdW": [4.2, 4.1, 4.1], "spread": [0.0, 0.0, 0.0]}}]}}, "run_times": ["annealing of the layer with the learned potential PET-MAD and D3(BJ), 2 runs (126 to 140 atoms): 385 to 416 s each on 16 vCPUs (AMD EPYC).", "search for the precursor's poses on the layer with the learned potential PET-MAD and D3(BJ), 2 runs (157 to 171 atoms): 969 to 988 s each on 16 vCPUs (AMD EPYC, Intel Xeon).", "search for the precursor's reaction in the layer with the learned potential PET-MAD and D3(BJ), 3 runs (157 to 171 atoms): 3,173 to 4,348 s each on 16 vCPUs (AMD EPYC, Intel Xeon).", "r²SCAN+rVV10 relaxation of a molecule in the DFT code, with the learned potential PET-MAD choosing the steps (31 atoms): 45 s on 16 vCPUs (AMD EPYC).", "r²SCAN+rVV10 single point of a molecule in the DFT code, with a search for lower electronic states (31 atoms): 78 s on 16 vCPUs (AMD EPYC).", "r²SCAN+rVV10 relaxation, with the learned potential PET-MAD choosing the steps, 10 runs (126 to 171 atoms): 63 to 1,061 s each on 16 vCPUs (AMD EPYC, Intel Xeon).", "anneals by molecular dynamics, and relaxations with a learned potential, and not DFT, 7 runs (157 to 171 atoms): 148 to 227 s each on one shared H100.", "r²SCAN+rVV10 single point, with a search for lower electronic states, 11 runs (126 to 171 atoms): 1,146 to 5,299 s each on 16 vCPUs (AMD EPYC, Intel Xeon).", "r²SCAN+rVV10 search for a saddle in the DFT code, with the learned potential PET-MAD choosing the steps, 5 runs (157 to 171 atoms): 463 to 2,370 s each on 16 vCPUs (AMD EPYC, Intel Xeon).", "r²SCAN+rVV10 search for a saddle in the DFT code, with the learned potential PET-MAD choosing the steps, 2 runs (157 to 171 atoms): 1,144 to 2,092 s each on 32 vCPUs (AMD EPYC, Intel Xeon).", "r²SCAN+rVV10 single point, with a search for lower electronic states, 5 runs (157 to 171 atoms): 374 to 754 s each on 32 vCPUs (AMD EPYC, Intel Xeon).", "r²SCAN+rVV10 held relaxation, with the learned potential PET-MAD choosing the steps (171 atoms): 4,204 s on 16 vCPUs (Intel Xeon).", "r²SCAN+rVV10 relaxation, with the learned potential PET-MAD choosing the steps, 3 runs (157 to 171 atoms): 659 to 1,555 s each on 32 vCPUs (AMD EPYC, Intel Xeon).", "rev-vdW-DF2 single point, with a search for lower electronic states, 6 runs (126 to 171 atoms): 496 to 2,965 s each on 16 vCPUs (AMD EPYC, Intel Xeon).", "optB88-vdW single point, with a search for lower electronic states, 6 runs (126 to 171 atoms): 587 to 2,286 s each on 16 vCPUs (AMD EPYC, Intel Xeon).", "rev-vdW-DF2 single point of a molecule in the DFT code, with a search for lower electronic states (31 atoms): 27 s on 16 vCPUs (AMD EPYC).", "optB88-vdW single point of a molecule in the DFT code, with a search for lower electronic states (31 atoms): 25 s on 16 vCPUs (AMD EPYC).", "rev-vdW-DF2 single point, with a search for lower electronic states, 5 runs (157 to 171 atoms): 238 to 556 s each on 32 vCPUs (AMD EPYC).", "optB88-vdW single point, with a search for lower electronic states, 5 runs (157 to 171 atoms): 291 to 894 s each on 32 vCPUs (AMD EPYC, Intel Xeon)."]}